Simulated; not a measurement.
{"formula": "Hg3CdTe4", "space_group": "P-43m", "property": "electric field gradients and quadrupole couplings", "method": {"name": "r²SCAN+rVV10", "program": "dft", "known_error": "These runs use's own PAW data, which differ from the ground state's."}, "notes": ["The gradients are for atoms at rest. Vzz is the tensor's principal value of largest size. A coupling is the size of eQVzz/h, for the isotope's tabulated quadrupole moment Q (Stone, IAEA, INDC(NDS)-0833, 2021).", "Spin–orbit coupling is left out, which can move the gradients at and beside Hg and Te. In our tests it moved some heavy elements' by next to nothing, and Bi's in Bi₂Se₃ by over half.", "We haven't compared a gradient at Hg with measurement, so the known error doesn't cover it."], "caution": "Some of these results are doubtful; see the notes after them.", "structure": {"cell": {"a": 6.525}, "sites": [["Hg", "3c", 0, 0.5, 0.5], ["Cd", "1a", 0, 0, 0], ["Te", "4e", 0.2496, 0.2496, 0.2496]], "relaxed_in": "r²SCAN+rVV10", "starting_structure": "a calculated one from the Materials Project"}, "values": {"sites": {"Hg": {"Vzz_1e21_V_per_m2": 0.29, "asymmetry": 0.0, "Vzz_axis": "along ⟨100⟩", "isotope": "201Hg", "quadrupole_coupling_size_MHz": 2.75, "highest_NQR_line_MHz": 1.37}, "Cd": {"Vzz_1e21_V_per_m2": 0.0}, "Te": {"Vzz_1e21_V_per_m2": -8.01, "asymmetry": 0.0}}}, "ground_state": {"method": "r²SCAN+rVV10", "program": "dft", "energy_above_hull_meV_per_atom": 4, "magnetic_order": "none"}, "notes_on_the_results": {"notes": ["Among the atoms of Hg, Vzz lies along 3 different directions.", "At Te, a coarser mesh of k-points may change the gradient by up to a quarter, or by 0.04 × 10²¹ V/m² where it is small.", "The remaining notes are on the crystal's structure and ground state.", "The ground state's bands, in r²SCAN+rVV10, touch or overlap only slightly, and that functional can close a real gap."]}, "run_times": {"this_property": ["r²SCAN+rVV10 single point with electric field gradients (8 atoms, 1,458 k-points): 2.6 min on 4 vCPUs (Intel Xeon).", "r²SCAN+rVV10 single point with electric field gradients on a coarser k-mesh as a check (8 atoms, 686 k-points): 44 s on 4 vCPUs (Intel Xeon).", "Together these used 13 vCPU-minutes."]}}